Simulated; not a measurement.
{"formula": "Li", "space_group": "Im-3m", "property": "sound speeds, the Debye temperature, and rough estimates of the thermal conductivity", "method": {"name": "Christoffel's equation for sound, starting from the crystal as relaxed in r²SCAN+D3", "program": "dft", "run_in": "r²SCAN+D3", "by_quantity": ["Debye temperature, longitudinal speed of sound, transverse speed of sound: r²SCAN+D3, from the elastic constants"], "in_general": "The elastic constants, from strained cells in the ground state's own method, give the speeds and the Debye temperature. Cahill's model gives the conductivity of a glass, and Slack's formula a rough one for the crystal, with no scattering calculated and the anharmonicity guessed from Poisson's ratio. In our test on 51 measured crystals, with r²SCAN's elastic constants, Slack's was typically off by a factor of 2.6, either way. The ground state's own program gives the stresses. Our own scripts fit the elastic constants to them, and apply the published formulas."}, "structure": {"cell": {"a": 3.423}, "sites": [["Li", "2a", 0, 0, 0]], "relaxed_in": "r²SCAN+D3", "starting_structure": "a measured one from the Crystallography Open Database"}, "values": {"longitudinal_sound_speed_of_a_polycrystal_in_km/s": 5.9, "shear_sound_speed_of_a_polycrystal_in_km/s": 2.83, "Debye_mean_of_the_sound_speeds_in_km/s": 2.82, "highest_sound_speed_in_any_direction_in_km/s": 7.13, "lowest_sound_speed_in_any_direction_in_km/s": 1.23, "acoustic_impedance_of_a_polycrystal_in_MRayl": 3.4, "Debye_temperature_from_the_elastic_constants_in_K": 309, "least_lattice_thermal_conductivity_at_300_K_by_Cahill's_model_in_W/(m_K)": 0.78, "lattice_thermal_conductivity_at_300_K_by_Slack's_formula_in_W/(m_K)": null}, "notes_on_the_results": {"notes": ["Sound, from the elastic constants by the DFT code's r²SCAN+D3: in a polycrystal 5.90 km/s lengthwise and 2.83 in shear, from a bulk modulus of 13.9 GPa, a shear modulus of 4.6 GPa and a density of 0.57 g/cm³. Its acoustic impedance is 3.4 MRayl.", "The three waves' speeds in km/s are 5.11, 4.48 and 4.48 along a. Over all directions they range from 1.23 to 7.13.", "Debye temperature: 309 K, from a mean speed of 2.82 km/s, which is over the single crystal's directions and weights the slowest waves most.", "Cahill's model gives 0.78 W/(m K) at 300 K for the conductivity that its lattice would have as a glass, which is roughly the least that it could have.", "In r²SCAN+D3 it is a metal, whose electrons carry and scatter heat, so Slack's estimate is left out."]}, "run_times": {"this_calculation": ["r²SCAN+D3 relaxation in a fixed cell for the elastic constants, 2 runs (1 atom, 27×27×27 k-mesh, 1 step): 4 to 6 s each on 16 vCPUs (AMD EPYC)."]}}